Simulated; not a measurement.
{"formula": "Ba2PtIrN2", "space_group": "Pmmm", "property": "optical response and colour of a metal", "method": {"name": "r²SCAN", "program": "dft", "known_error": "In our tests on 21 metals, its reflectance near 633 nm missed the measured one by 4 percentage points in the median, but by 19 to 28 in copper, TiN and AuAl₂, and in an earlier test by 38 in VN."}, "notes": ["The spectrum is that of independent particles, without local fields or spin–orbit coupling. The free electrons' damping isn't calculated, but taken as 0.1 eV. The transitions between bands are smeared by 0.1 eV, and their lifetimes, which would smooth peaks and dips, are left out.", "The lowest plasmon is taken as the first energy at which ε₁ rises through zero with an ε₂ under 2, or under 5 if that zero is sharp. The strongest peak of energy loss can lie far higher. Over 8 eV ε₁ often grazes zero, so the plasmon can be many eV wide, and another zero could have counted. Its energy hasn't been tested against measurement."], "caution": "The crystal's structure or ground state is in some doubt; see the notes after the results.", "structure": {"cell": {"a": 3.786, "b": 3.844, "c": 8.588}, "sites": [["Ba", "2q", 0, 0, 0.2539], ["Pt", "1f", 0.5, 0.5, 0], ["Ir", "1h", 0.5, 0.5, 0.5], ["N", "1b", 0.5, 0, 0], ["N", "1g", 0, 0.5, 0.5]], "relaxed_in": "r²SCAN", "starting_structure": "a calculated one from the Open Quantum Materials Database"}, "values": {"unscreened_plasma_energy_of_free_electrons_eV": 4.69, "least_unscreened_plasma_energy_over_polarisations_eV": 1.68, "polarisation_of_plasmon_and_onset": "along a", "lowest_plasmon_eV": 22.64, "interband_onset_eV": null, "reflectance_percent": {"450 nm": 32, "550 nm": 37, "633 nm": 46, "650 nm": 47}, "permittivity_at_633_nm": {"ε1": 0.25, "ε2": 4.8}, "interband_ε2": {"0.5 eV": 20, "0.75 eV": 13, "1 eV": 13, "1.25 eV": 5.9, "1.5 eV": 3.8, "2 eV": 4.5, "3 eV": 5.8, "5 eV": 4.1}, "colour_CIELAB": {"L*": 68, "a*": 6, "b*": 8, "C*": 10}, "sunlight_absorbed_by_an_opaque_piece_percent": 50, "daylight_through_a_10_nm_film_percent": 54, "width_of_hyperbolic_range_eV": 0.87, "absorption_of_a_small_sphere_in_water_um2_per_um3": {"400 to 700 nm": 28, "700 to 1350 nm": 7.1}, "mean_interband_ε2_from_800_to_2500_nm": 10}, "ground_state": {"method": "r²SCAN", "program": "dft", "energy_above_hull_meV_per_atom": 57, "magnetic_order": "none"}, "notes_on_the_results": {"notes": ["A reflectance is a flat surface's at normal incidence, and the colour is that of its mirror reflection in daylight. They and ε are means over polarisations. The film is free-standing, and the sunlight is AM1.5G. The sphere is far smaller than the wavelength, and a value for a range is a mean over photon energy.", "The crystal is so anisotropic that the film is calculated from the whole tensor of ε, and not from its mean. The film's value is the daylight that passes through flat grains which are much wider than the wavelength, averaged over all their orientations, for unpolarised light that falls face on. A single crystal 10 nm thick would pass 49 to 59%, depending on its orientation. A film whose grains are far smaller than its thickness would pass 54%, by Bruggeman's effective medium. We haven't tested either model of the grains against a measured film, and grains of a size between them can give a value outside both.", "The free electrons' plasma energy is 4.69 eV (5.9 along a, 5.4 along b and 1.7 along c). The plasmon is given for light polarised along a, where the crystal conducts best. That polarisation's ε₁ first rises through zero at 2.90 eV, but with an ε₂ of 4.1 that is too damped to count as a plasmon. With such a loss a zero counts only if its width is under a fifth of its energy, and this one's width is 1.32 eV. The lowest zero that is sharp, or has little loss, is the plasmon at 22.64 eV.", "Up to 8 eV, the mean ε₂ of the transitions between bands has local peaks of 6.1 at 3.6 eV and 5.2 at 5.3 eV. For light polarised along a, the ε₂ of the transitions between bands is already over 1 at 0.3 eV, the lowest energy that is looked at, so no onset is given. A clear window, in which it stays under 1 just above the plasmon, is looked for only where the plasmon lies under 5 eV.", "At 633 nm, by axis, ε is −3.8 + 6.6i along a, −4.5 + 4.5i along b and 9.1 + 3.4i along c. Depending on the polarisation, it reflects 52% along a, 58% along b and 27% along c, a contrast of 31 points.", "Between 0.5 and 5 eV, a small sphere of it in water absorbs with its most prominent peak at 4.51 eV, where its cross-section for each volume is 48 μm² per μm³ and ε is 0.79 + 3.7i for the polarisation that absorbs most. The sphere's plasmon needs ε₁ near −3.5 and a small ε₂.", "From 1.08 eV to 1.95 eV the crystal is hyperbolic: ε₁ is negative for one polarisation and positive for another, and in both larger in size than ε₂. The loss matters least at 1.34 eV, where ε is −13 + 3.5i along a, −23 + 8.9i along b and 6.5 + 1.8i along c. Its lower end is set by the positive ε₁, and just beyond it ε is 4.1 + 4.2i along c. Its upper end is set by the negative ε₁, and just beyond it ε is −4.5 + 4.5i along b. The next widest such range is from 0.61 to 0.86 eV.", "The remaining notes are on the crystal's structure and ground state.", "The crystal lies 57 meV per atom above another structure of this formula, one from our own calculations in space group I4/mmm."]}, "run_times": {"this_property": ["r²SCAN single point with independent-particle optics (6 atoms, 486 k-points, 57 empty bands): 22 min on 4 vCPUs (AMD EPYC)."]}}